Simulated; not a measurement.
{"formula": "La2PtCuZn4", "space_group": "Amm2", "property": "orbital make-up of the electronic states", "method": {"name": "r²SCAN, with Löwdin's projections of the states", "program": "our DFT code", "known_error": "In our tests on 61 crystals, our DFT code and VASP agreed within 0.05 eV on a centre and 1 point on a share nine times in ten, but another choice of orbitals often changes a share by 10 to 60% of itself, and typically moves a centre by 0.1 eV, or by 0.3 for an early metal's d and 0.7 for a metal's p."}, "notes": ["Our DFT code projects the states on free atoms' orbitals, made orthogonal by Löwdin's method, and our own script averages over energy, so counts and shares are approximate.", "A shell's centre is the mean energy of the middle 80% of its filled states, over all its element's atoms, and its marks are the means around their 10% and 90% points. Its count includes its share of the bonds, so a formally empty shell has one too.", "In our tests against measurement (in arXiv:1505.05245 and arXiv:2007.11150), r²SCAN put the d states of Zn and Cd 1.6 to 3.2 eV too high.", "Energies are from the Fermi level, and states are counted down to −12 eV, or −17 for La 5d and Zn 3d. A shell may have gaps between its marks, so its centre is a mean and needn't be a level. Weight in a distant band can pull a mark far out, and the centre too.", "Densities of states are of both spins, and are converged to about 5%, except beside narrow peaks and in dips. Those at the Fermi level are averaged over about 0.1 eV, so beside a steep edge they take in its tail.", "The d shell of La is wide enough to take in part of the neighbours' states, so its weight in the filled states and at the Fermi level can be too high.", "The f shell of La is empty in the free atom, so its count is mixed in from other states, and its weight in the filled states and at the Fermi level depends much on the projection.", "These states are calculated without spin–orbit coupling, which would split Pt 5d."], "caution": "Some of these results are doubtful; see the notes after them.", "structure": {"cell": {"a": 7.205, "b": 4.356, "c": 9.939}, "sites": [["La", "2a", 0, 0, 0], ["La", "2b", 0.5, 0, 0.142], ["Pt", "2a", 0, 0, 0.2839], ["Cu", "2b", 0.5, 0, 0.8541], ["Zn", "4c", 0.1963, 0, 0.7173], ["Zn", "4c", 0.3159, 0, 0.4265]], "relaxed_in": "r²SCAN", "starting_structure": "a calculated one from the Open Quantum Materials Database"}, "values": {"filled_shells": {"La 5d": {"electrons_per_atom": 2.8, "centre_eV": -2.53, "lower_mark_eV": -5.9, "upper_mark_eV": -0.4}, "La 4f": {"electrons_per_atom": 0.2, "centre_eV": -1.76, "lower_mark_eV": -4.7, "upper_mark_eV": -0.2}, "Pt 5d": {"electrons_per_atom": 9.1, "centre_eV": -3.6, "lower_mark_eV": -5.2, "upper_mark_eV": -2.3}, "Cu 3d": {"electrons_per_atom": 9.7, "centre_eV": -3.38, "lower_mark_eV": -3.9, "upper_mark_eV": -2.8}, "Zn 3d": {"electrons_per_atom": 9.9, "centre_eV": -7.37, "lower_mark_eV": -7.6, "upper_mark_eV": -7.1}}, "states_at_the_fermi_level_per_eV_per_atom": 0.41, "mean_states_per_eV_per_atom_in_ranges_from_the_fermi_level": {"−1.5 to 0 eV": 0.44, "−0.3 to 0 eV": 0.41, "0 to 0.3 eV": 0.45, "0 to 1.5 eV": 0.5}, "shares_at_the_fermi_level_percent": {"La 5d": 44, "La 4f": 6, "Pt 5d": 4, "Cu 3d": 1, "Zn 3d": 1, "the rest": 43}, "states_at_the_fermi_level_per_eV_per_atom_of_its_element": {"La 5d": 0.72, "La 4f": 0.11, "Pt 5d": 0.13, "Cu 3d": 0.046, "Zn 3d": 0.008}}, "ground_state": {"method": "r²SCAN", "program": "our DFT code", "energy_above_hull_meV_per_atom": 34, "magnetic_order": "none"}, "notes_on_the_results": {"notes": ["Within 1.5 eV of the Fermi level the density of states, per eV and atom and averaged over about 0.1 eV, is highest (0.76) at +0.80 eV. It stays above half of that from −1.13 to +1.03 eV. Within 1.5 eV of the Fermi level it is lowest (0.28) at +1.15 eV.", "The rest of the states lies in shells that aren't named, such as most elements' outer s, or in no orbital, as between the atoms. At the Fermi level it is so large that the named shells are a poor description. Most metals' empty p shells aren't projected on, so their neighbours' counts and shares take in part of that weight."]}, "run_times": {"this_property": ["Our DFT code, r²SCAN single point with density of states (8 atoms, 405 k-points, 2,601-point k-mesh for the density of states): 58 s on 16 vCPUs (AMD EPYC)."]}}